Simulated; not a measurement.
{"formula": "RuRhGaSn", "space_group": "F-43m", "property": "Mössbauer parameters", "of": {"nucleus": "99Ru"}, "method": {"name": "r²SCAN", "program": "dft", "known_error": "In our tests its isomer shifts missed 11 measured ones by 0.06 mm/s on average, of a range of 1.9."}, "notes": ["The parameters are for atoms at rest. Velocities are for the γ ray of 89.4 keV.", "The isomer shift is against Ru metal, from the density at the nucleus by a straight line that is fitted to the measured shifts of 11 sites. Four of those are complex ions, which we calculated in salts of our own choice.", "The values leave out spin–orbit coupling."], "values": {"sites": {"Ru": {"isomer_shift_mm_per_s": -0.76, "quadrupole_coupling_mm_per_s": 0}}}, "structure": {"cell": {"a": 6.23}, "sites": [["Ru", "4a", 0, 0, 0], ["Rh", "4b", 0.5, 0.5, 0.5], ["Ga", "4c", 0.25, 0.25, 0.25], ["Sn", "4d", 0.75, 0.75, 0.75]], "relaxed_in": "r²SCAN", "starting_structure": "a calculated one from the Alexandria database"}, "ground_state": {"method": "r²SCAN", "program": "dft", "energy_above_hull_meV_per_atom": 92, "magnetic_order": "none"}, "notes_on_the_results": {"notes": ["By Löwdin's projections, Ru's d orbitals hold 7.67 electrons. These counts move charge from anions to cations, so they compare only between sites with like neighbours, and to about 0.03 electron."]}, "run_times": {"this_property": ["r²SCAN single point with electric field gradients, 2 runs (4 atoms): 13 s (19×19×19 k-mesh) and 24 s (25×25×25 k-mesh) on 4 vCPUs (Intel Xeon).", "r²SCAN single point (4 atoms, 15×15×15 k-mesh): 9 s on 4 vCPUs (AMD EPYC).", "Together these used 3.1 vCPU-minutes."]}}